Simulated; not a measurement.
{"formula": "Ba2Pt3ZnSn4", "space_group": "P-4m2", "property": "electric field gradients and quadrupole couplings", "method": {"name": "r²SCAN", "program": "dft", "known_error": "These runs use's own PAW data, which differ from the ground state's."}, "notes": ["The gradients are for atoms at rest. Vzz is the tensor's principal value of largest size. A coupling is the size of eQVzz/h, for the isotope's tabulated quadrupole moment Q (Stone, IAEA, INDC(NDS)-0833, 2021). A site's number counts its element's sites in the structure's order.", "Spin–orbit coupling is left out, which can move the gradients at and beside Pt and Sn. In our tests it moved some heavy elements' by next to nothing, and Bi's in Bi₂Se₃ by over half."], "caution": "Some of these results are doubtful; see the notes after them.", "structure": {"cell": {"a": 4.747, "c": 10.837}, "sites": [["Ba", "2g", 0, 0.5, 0.2451], ["Pt", "1a", 0, 0, 0], ["Pt", "2g", 0, 0.5, 0.6217], ["Zn", "1b", 0.5, 0.5, 0], ["Sn", "1c", 0.5, 0.5, 0.5], ["Sn", "1d", 0, 0, 0.5], ["Sn", "2g", 0, 0.5, 0.872]], "relaxed_in": "r²SCAN", "starting_structure": "a calculated one from the Alexandria database"}, "values": {"sites": {"Ba": {"Vzz_1e21_V_per_m2": 3.98, "asymmetry": 0.77, "isotope": "137Ba", "quadrupole_coupling_size_MHz": 22.7, "highest_NQR_line_MHz": 12.4}, "Pt1": {"Vzz_1e21_V_per_m2": 5.05, "asymmetry": 0.0, "Vzz_axis": "along c"}, "Pt2": {"Vzz_1e21_V_per_m2": -3.32, "asymmetry": 0.46, "Vzz_axis": "along c (towards a neighbouring Sn)"}, "Zn": {"Vzz_1e21_V_per_m2": -2.14, "asymmetry": 0.0, "isotope": "67Zn", "quadrupole_coupling_size_MHz": 6.32, "highest_NQR_line_MHz": 1.9}, "Sn1": {"Vzz_1e21_V_per_m2": -9.66, "asymmetry": 0.0}, "Sn2": {"Vzz_1e21_V_per_m2": -8.4, "asymmetry": 0.0}, "Sn3": {"Vzz_1e21_V_per_m2": -1.31, "asymmetry": 0.28}}}, "ground_state": {"method": "r²SCAN", "program": "dft", "energy_above_hull_meV_per_atom": 16, "magnetic_order": "none"}, "notes_on_the_results": {"notes": ["At Pt1, a coarser mesh of k-points changes the gradient by 5%.", "By Löwdin's projections in the DFT code, Pt1's d orbitals hold 9.16 electrons, and dxy + dx²−y² − (dxz + dyz)/2 − dz² is 0.00, with z along the axis of Vzz; Pt2's d orbitals hold 9.08 electrons, and dxy + dx²−y² − (dxz + dyz)/2 − dz² is −0.07, with z along the axis of Vzz. These counts move charge from anions to cations, so they compare only between sites with like neighbours, and to about 0.03 electron. A positive imbalance makes Vzz more positive, but uneven p orbitals, which aren't counted, often outweigh it.", "The gradient at Pt1 and Pt2 is what is left of large parts that cancel.", "At Ba, Zn, Sn1, Sn2 and Sn3, a coarser mesh of k-points may change the gradient by up to a quarter, or by 0.04 × 10²¹ V/m² where it is small.", "We haven't compared a gradient at Pt1 and Pt2 with measurement, so the known error doesn't cover it."]}, "run_times": {"this_property": ["r²SCAN single point with electric field gradients (10 atoms, 1,620 k-points): 4.3 min on 4 vCPUs (Intel Xeon).", "r²SCAN single point with electric field gradients on a coarser k-mesh as a check (10 atoms, 768 k-points): 87 s on 4 vCPUs (Intel Xeon).", "r²SCAN single point (10 atoms, 384 k-points): 48 s on 4 vCPUs (AMD EPYC).", "Together these used 26 vCPU-minutes."]}}